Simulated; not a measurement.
{"formula": "Ba2PdAu3Sn4", "space_group": "P-4m2", "property": "optical response and colour of a metal", "method": {"name": "r²SCAN", "program": "dft", "known_error": "In our tests on 21 metals, its reflectance near 633 nm missed the measured one by 4 percentage points in the median, but by 19 to 28 in copper, TiN and AuAl₂, and in an earlier test by 38 in VN."}, "notes": ["The spectrum is that of independent particles, without local fields or spin–orbit coupling. The free electrons' damping isn't calculated, but taken as 0.1 eV. The transitions between bands are smeared by 0.1 eV, and their lifetimes, which would smooth peaks and dips, are left out.", "A reflectance is a flat surface's at normal incidence, and the colour is that of its mirror reflection in daylight. They and ε are means over polarisations. The film is free-standing and has that mean ε, and the sunlight is AM1.5G. The sphere is far smaller than the wavelength, and a value for a range is a mean over photon energy.", "r²SCAN puts the filled d bands of Au too high, so any transitions from them begin too low, in a true metal by some tenths of an eV.", "The lowest plasmon is taken as the first energy at which ε₁ rises through zero with an ε₂ under 2, or under 5 if that zero is sharp. The strongest peak of energy loss can lie far higher. Over 8 eV ε₁ often grazes zero, so the plasmon can be many eV wide, and another zero could have counted. Its energy hasn't been tested against measurement."], "structure": {"cell": {"a": 4.817, "c": 11.149}, "sites": [["Ba", "2g", 0, 0.5, 0.2435], ["Pd", "1a", 0, 0, 0], ["Au", "1b", 0.5, 0.5, 0], ["Au", "2g", 0, 0.5, 0.6342], ["Sn", "1c", 0.5, 0.5, 0.5], ["Sn", "1d", 0, 0, 0.5], ["Sn", "2g", 0, 0.5, 0.8833]], "relaxed_in": "r²SCAN", "starting_structure": "a calculated one from the Alexandria database"}, "values": {"unscreened_plasma_energy_of_free_electrons_eV": 4.59, "least_unscreened_plasma_energy_over_polarisations_eV": 3.22, "polarisation_of_plasmon_and_onset": "across c", "lowest_plasmon_eV": 11.23, "interband_onset_eV": null, "reflectance_percent": {"450 nm": 46, "550 nm": 52, "633 nm": 55, "650 nm": 56}, "permittivity_at_633_nm": {"ε1": -4.4, "ε2": 13}, "interband_ε2": {"0.5 eV": 52, "0.75 eV": 33, "1 eV": 25, "1.25 eV": 25, "1.5 eV": 17, "2 eV": 13, "3 eV": 9.4, "5 eV": 6.0}, "plasmonic_quality_−ε1/ε2_at_633_nm": 0.34, "colour_CIELAB": {"L*": 77, "a*": 2, "b*": 5, "C*": 5}, "sunlight_absorbed_by_an_opaque_piece_percent": 40, "daylight_through_a_10_nm_film_percent": 35, "width_of_hyperbolic_range_eV": 0.0, "absorption_of_a_small_sphere_in_water_um2_per_um3": {"400 to 700 nm": 23, "700 to 1350 nm": 6.5}, "mean_interband_ε2_from_800_to_2500_nm": 28}, "ground_state": {"method": "r²SCAN", "program": "dft", "energy_above_hull_meV_per_atom": 5, "magnetic_order": "none"}, "notes_on_the_results": {"notes": ["The free electrons' plasma energy is 4.59 eV (5.1 across c and 3.2 along c). The plasmon is given for light polarised across c, where the crystal conducts best. With the transitions between bands, the lowest plasmon lies at 11.23 eV, where that polarisation's ε₁ rises through zero and ε₂, with the free electrons' part, is 1.1.", "For light polarised across c, the ε₂ of the transitions between bands is already over 1 at 0.3 eV, the lowest energy that is looked at, so no onset is given. A clear window, in which it stays under 1 just above the plasmon, is looked for only where the plasmon lies under 5 eV.", "At 633 nm, depending on the polarisation, it reflects 55% across c and 53% along c, a contrast of 2 points.", "The absorption of a small sphere of it in water has no strong, clear peak between 0.5 and 5 eV, but rises to 71 μm² per μm³ by 5 eV. The sphere's plasmon needs ε₁ near −3.5 and a small ε₂.", "From 3.37 eV to 4.55 eV, ε₁ is negative for one polarisation and positive for another, and that is the widest of several such stretches. But to count as hyperbolic it has to be larger in size than ε₂ in both, and no such range is 0.05 eV wide. Within that stretch it comes nearest at 3.80 eV, where ε is −1.5 + 6.6i across c and 1.6 + 8.3i along c."]}, "run_times": {"this_property": ["r²SCAN single point with independent-particle optics (10 atoms, 256 k-points, 128-point k-mesh for the optics, 165 bands, k·p interpolation between the k-points): 2.3 min on 4 vCPUs (AMD EPYC)."]}}